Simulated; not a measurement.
{"material": "amorphous B₄₄H₃₀Si₂₆ at 1.751 g/cm³", "family": "covalent amorphous films", "design": {"base": "B", "second": "Si", "second_percent": 26, "third": "H", "third_percent": 30, "fourth": null, "fourth_percent": 0, "packing": 82}, "nominal_atomic_percent": {"B": 44.0, "H": 30.0, "Si": 26.0}, "method": "One cell of this glass, which learned potentials quenched from the melt and DFT then relaxed. One cell's values scatter about the glass's. Springs hindered gas molecules from forming while it was hot, and where there is Si they also hinder any O from bonding to C or H. The density is an input. So fast a quench leaves far more dangling bonds than a real film has, and the composition may really crystallise or unmix. VASP then calculated the cells in r²SCAN+rVV10 at one k-point, without spin. A cell counts as relaxed if no force is over 0.15 eV/Å. A learned potential proposes how the ions follow a strain or a field, and directions in which it slides are pinned. That can leave one cell's modulus a fifth too high. The moduli are Voigt's averages, an upper bound. Neighbours are counted within 0.4 Å of the sum of their covalent radii but not across four-membered rings, and their means are over the atoms other than hydrogen. The mean bond length averages each kind of bond's median, and leaves out bonds to hydrogen. The formation energy is from the elements' crystals and molecules, whose runs had their own cutoff and k-meshes, with no correction. The electrons' responses are plain r²SCAN's. The spectrum is of independent electrons on a finer mesh, with the empty bands raised by HSE06's shift. The index is at 633 nm, from ε∞ in a finite field, with that spectrum's dispersion. A defect's absorption can pull a cell's index below √ε∞.", "check_against_measurements": {"summary": "Against measurements on deposited films, at their measured densities, this method's mean error, and its root-mean-square error in a change, were: Young's modulus 15% high and 31% (9 cases, and 4 with no value); index 31% high and 76% (10 cases, and 7 with no value); dielectric constant κ 4% low and 23% (13 cases, and 1 with no value). Over amorphous materials of all sorts, they were 1% high and 2% for 50 bond lengths, and 1% high and 13% for 53 coordination numbers. The index did no better than predicting no change. No formation energy or thermal conductivity was compared.", "properties": {"Young's modulus": {"bar": "missed, with an error in a change of 31%, against a bar of 22% and 143% for predicting no change", "least_change_taken_as_resolved": "37%"}, "dielectric constant κ": {"bar": "missed, with an error in a change of 23%, against a bar of 15% and 40% for predicting no change", "least_change_taken_as_resolved": "27%"}, "mean bond length": {"bar": "missed, with an error in a change of 2.7% among films, against a bar of 2% and 22% for predicting no change", "least_change_taken_as_resolved": "4%"}, "mean coordination number": {"bar": "missed, with an error in a change of 13% (15% among films), against a bar of 10% and 69% for predicting no change", "least_change_taken_as_resolved": "17%"}}, "failed": {"refractive index": "an error in a change of 76%, against a bar of 3.5% and 18% for predicting no change"}}, "atoms_in_the_cell": {"B": 57, "H": 39, "Si": 34}, "density_g_per_cm3": 1.751, "youngs_modulus_gpa": 69.945, "mean_coordination": 5.176, "mean_bond_length_angstrom": 1.95, "formation_energy_ev_per_atom": 0.115, "pressure_gpa": -0.375, "bulk_modulus_gpa": 44.494, "shear_modulus_gpa": 28.249, "failures": [], "structure_from_the_learned_potential": {"cubic_cell_side_angstrom": 11.516, "positions_angstrom": {"B": [[6.196, 6.456, 3.163], [8.408, 5.66, 1.501], [11.27, 4.088, 10.214], [7.924, 3.962, 1.6], [7.178, 5.276, 4.012], [5.518, 11.214, 8.358], [1.722, 3.569, 0.724], [10.605, 11.345, 3.319], [11.106, 10.385, 4.806], [2.778, 7.456, 5.986], [7.108, 9.495, 9.995], [9.41, 1.18, 4.031], [9.617, 11.211, 4.923], [10.695, 2.497, 4.696], [8.932, 0.054, 8.898], [1.09, 10.96, 5.453], [0.396, 2.827, 11.307], [6.138, 3.929, 1.76], [7.162, 3.709, 3.182], [0.899, 2.829, 9.617], [1.922, 5.233, 0.251], [8.779, 0.926, 10.369], [6.202, 1.288, 9.076], [6.23, 10.753, 11.052], [2.389, 5.274, 10.08], [5.725, 4.752, 3.242], [1.725, 0.857, 4.462], [5.052, 0.094, 9.935], [7.319, 11.515, 8.021], [5.961, 1.05, 10.957], [10.733, 1.679, 3.035], [11.233, 1.88, 6.349], [5.456, 9.981, 9.623], [11.048, 0.007, 6.245], [2.108, 2.479, 10.901], [3.05, 3.99, 11.147], [9.767, 1.254, 5.719], [5.542, 5.617, 1.732], [7.519, 0.493, 11.441], [0.269, 4.498, 0.346], [6.57, 9.821, 8.297], [1.052, 2.372, 5.345], [8.559, 4.781, 3.046], [1.057, 4.557, 9.141], [7.972, 6.465, 2.998], [0.898, 10.807, 3.763], [2.514, 3.586, 9.502], [7.352, 1.923, 10.408], [8.402, 10.715, 10.403], [0.721, 5.559, 10.563], [6.909, 5.125, 0.712], [0.753, 2.225, 3.685], [6.95, 6.656, 1.573], [1.176, 0.939, 6.268], [8.197, 10.058, 8.77], [0.67, 0.716, 2.859], [8.015, 1.452, 8.901]], "H": [[4.155, 5.19, 7.845], [6.358, 9.02, 7.446], [4.479, 5.914, 1.299], [4.703, 11.332, 7.508], [7.33, 3.07, 10.673], [3.787, 0.286, 10.071], [8.445, 2.324, 8.162], [4.802, 4.356, 3.969], [1.928, 0.896, 7.194], [10.007, 0.11, 8.442], [11.228, 1.976, 0.241], [7.828, 0.588, 1.067], [8.901, 1.638, 6.414], [8.643, 7.344, 3.433], [6.781, 5.097, 11.045], [7.412, 0.348, 6.826], [6.887, 7.665, 0.94], [7.207, 5.322, 5.264], [0.801, 4.921, 8.027], [5.466, 3.031, 1.393], [11.017, 4.801, 1.195], [4.191, 3.958, 11.451], [5.27, 1.632, 0.205], [0.546, 1.957, 8.904], [3.069, 6.147, 9.637], [8.546, 3.093, 1.087], [10.355, 2.212, 2.049], [2.253, 6.08, 1.027], [2.902, 0.887, 4.266], [3.82, 7.199, 6.505], [1.82, 10.179, 5.995], [7.224, 8.397, 10.434], [10.981, 2.51, 7.318], [4.656, 9.837, 5.479], [4.58, 9.19, 9.766], [5.611, 7.315, 3.749], [1.112, 0.688, 1.741], [10.865, 10.944, 7.255], [9.354, 6.033, 0.891]], "Si": [[6.291, 1.324, 5.801], [3.732, 10.856, 1.695], [7.661, 9.874, 2.602], [3.699, 3.777, 7.865], [0.233, 8.854, 8.835], [9.52, 4.689, 9.338], [0.467, 5.407, 3.75], [2.589, 7.307, 4.023], [5.774, 10.709, 5.017], [0.157, 8.863, 1.012], [9.438, 6.922, 9.581], [5.807, 2.742, 7.693], [0.268, 7.551, 3.048], [1.403, 5.852, 5.927], [11.435, 7.366, 10.641], [1.711, 3.635, 2.674], [9.984, 4.381, 4.403], [9.456, 8.685, 8.114], [9.862, 10.337, 1.756], [8.001, 9.849, 4.916], [7.831, 4.172, 7.886], [3.135, 4.91, 3.945], [8.956, 7.903, 5.973], [5.832, 0.189, 2.926], [8.719, 5.49, 6.123], [10.176, 11.356, 11.236], [2.01, 9.483, 2.685], [2.579, 0.47, 11.257], [11.036, 8.418, 5.081], [2.414, 3.779, 5.909], [5.782, 9.874, 1.264], [7.445, 1.826, 3.808], [0.756, 10.504, 10.579], [1.164, 8.177, 6.74]]}}, "structure_relaxed_by_dft": {"cubic_cell_side_angstrom": 11.516, "positions_angstrom": {"B": [[6.221, 6.52, 3.14], [8.325, 5.574, 1.405], [11.279, 4.009, 10.19], [7.795, 3.897, 1.63], [7.219, 5.359, 4.004], [5.495, 11.212, 8.377], [1.731, 3.581, 0.704], [10.421, 11.403, 3.316], [11.155, 10.477, 4.805], [2.753, 7.46, 6.117], [7.094, 9.461, 9.965], [9.389, 1.208, 4.015], [9.623, 11.228, 4.873], [10.695, 2.495, 4.638], [8.871, 0.047, 8.846], [1.114, 10.991, 5.588], [0.431, 2.794, 11.29], [6.013, 3.921, 1.871], [7.109, 3.74, 3.258], [0.935, 2.787, 9.598], [1.87, 5.256, 0.208], [8.76, 0.903, 10.354], [6.17, 1.313, 9.104], [6.272, 10.745, 11.042], [2.345, 5.298, 10.036], [5.704, 4.831, 3.337], [1.87, 0.861, 4.701], [5.056, 0.107, 9.953], [7.277, 11.503, 8.038], [5.968, 1.047, 11.002], [10.839, 1.613, 3.029], [11.23, 1.908, 6.362], [5.445, 9.962, 9.642], [11.082, 0.088, 6.282], [2.145, 2.495, 10.886], [3.043, 4.046, 11.11], [9.775, 1.336, 5.686], [5.465, 5.627, 1.794], [7.527, 0.506, 11.439], [0.249, 4.469, 0.318], [6.521, 9.817, 8.287], [1.177, 2.344, 5.367], [8.535, 4.782, 2.998], [1.048, 4.518, 9.1], [7.983, 6.484, 2.884], [1.266, 10.829, 3.957], [2.531, 3.599, 9.463], [7.354, 1.926, 10.386], [8.376, 10.681, 10.388], [0.652, 5.532, 10.506], [6.766, 5.038, 0.726], [0.818, 2.176, 3.736], [6.896, 6.613, 1.499], [1.185, 1.005, 6.41], [8.18, 10.028, 8.748], [0.629, 0.45, 2.892], [7.991, 1.455, 8.887]], "H": [[4.199, 5.238, 7.808], [6.335, 9.013, 7.425], [4.393, 5.94, 1.385], [4.651, 11.349, 7.548], [7.321, 3.078, 10.651], [3.769, 0.237, 10.058], [8.416, 2.28, 8.141], [4.882, 4.502, 4.235], [1.839, 0.971, 7.406], [9.938, 0.128, 8.37], [11.292, 1.92, 0.221], [7.833, 0.593, 1.071], [8.907, 1.721, 6.393], [8.7, 7.372, 3.249], [6.581, 4.975, 11.067], [7.467, 0.324, 6.822], [6.831, 7.588, 0.824], [7.193, 5.481, 5.258], [0.768, 4.869, 7.984], [5.292, 3.024, 1.587], [10.988, 4.757, 1.172], [4.185, 4.065, 11.417], [5.291, 1.589, 0.301], [0.578, 1.906, 8.894], [2.999, 6.187, 9.585], [8.363, 2.974, 1.143], [10.523, 2.137, 2.011], [2.18, 6.121, 0.977], [3.051, 0.932, 4.506], [3.785, 7.288, 6.705], [1.748, 10.186, 6.31], [7.206, 8.337, 10.359], [10.983, 2.583, 7.31], [4.663, 9.811, 5.516], [4.547, 9.192, 9.803], [5.671, 7.416, 3.721], [1.016, 0.434, 1.738], [10.883, 10.985, 7.265], [9.242, 5.879, 0.712]], "Si": [[6.358, 1.285, 5.905], [3.791, 10.831, 1.7], [7.612, 9.841, 2.57], [3.757, 3.812, 7.854], [0.205, 8.874, 8.823], [9.69, 4.545, 9.051], [0.532, 5.508, 3.679], [2.95, 7.295, 4.101], [5.744, 10.72, 5.049], [11.366, 8.755, 0.837], [9.264, 6.755, 9.224], [5.82, 2.769, 7.734], [0.582, 7.765, 2.925], [1.559, 5.842, 5.794], [11.185, 7.254, 10.488], [1.766, 3.564, 2.651], [10.026, 4.408, 4.303], [9.469, 8.722, 8.024], [9.779, 10.346, 1.726], [7.978, 9.863, 4.881], [7.741, 4.442, 7.906], [3.225, 4.873, 3.858], [9.032, 7.961, 5.859], [5.811, 0.17, 2.931], [8.732, 5.57, 6.019], [10.148, 11.332, 11.218], [2.449, 9.421, 3.126], [2.584, 0.462, 11.292], [11.103, 8.488, 4.965], [2.485, 3.77, 5.909], [5.802, 9.825, 1.227], [7.413, 1.844, 3.846], [0.736, 10.384, 10.714], [1.21, 8.447, 6.696]]}}, "run_times": ["melt and quenches on learned NEPs in LAMMPS, and an anneal on PET-MAD-S 1.6, 6 runs (127 to 130 atoms): 6,274 to 7,829 s each on 4 vCPUs (AMD EPYC).", "r²SCAN+rVV10 relaxation in VASP, 6 runs (127 to 130 atoms): 808 to 2,410 s each on 16 vCPUs (AMD EPYC, Intel Xeon).", "r²SCAN response to a field in VASP, 4 runs (127 atoms): 606 to 2,048 s each on 16 vCPUs (AMD EPYC, Intel Xeon).", "r²SCAN+rVV10 force constants in VASP, 4 runs (127 atoms): 514 to 1,010 s each on 16 vCPUs (AMD EPYC).", "r²SCAN+rVV10 elastic constants in VASP, 6 runs (127 to 130 atoms): 864 to 1,824 s each on 16 vCPUs (AMD EPYC, Intel Xeon).", "HSE06 levels in VASP, 4 runs (127 atoms): 51 to 87 s each on 16 vCPUs (AMD EPYC, Intel Xeon).", "r²SCAN optical spectrum in VASP, 4 runs (127 atoms): 216 to 454 s each on 16 vCPUs (AMD EPYC, Intel Xeon).", "r²SCAN response to a field in VASP (again, by damped steps, as the Born charges had missed their sum rule), 2 runs (127 atoms): 3,078 to 5,916 s each on 16 vCPUs (AMD EPYC)."]}